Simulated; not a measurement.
{"series": "F going under Mo(110)", "what_changes": "the coverage", "about": "These values are gathered from the members' own records, and the series may have further members that aren't given here. A pair of members is compared in the methods that have both. The methods disagree on it if two put it in opposite orders, each by more than any stated margin, and it's otherwise too close to tell if one is within that margin. Signs are counted likewise. A percentage is null where the mean size is within the margin. Agreement between methods doesn't show that they're right.", "quantities": [{"quantity": "the deep state's energy over that on the face, in eV", "methods_and_checks": ["Plane-wave PAW DFT in VASP 6.6.1, with its usual datasets at 450 eV. rev-vdW-DF2 made the structures, from the proposals of the learned potential PET-MAD. RPBE, BEEF-vdW and r²SCAN+rVV10 are single points on those, with all lengths scaled to each one's own lattice. The face is an ideal one, in a small cell with no other defect, and energies are electronic unless they say otherwise. The shallow zone is the first 2 to 3 Å under the face, and the deep one the next as many. The values are for one atom going under, while any others stay on the face. Our check against measurements, mostly quoted ones, had only lone atoms in pure metals, with no halogen and only two on a lattice site. It added the interstitials' zero-point energies. For the deepest H's energy against the enthalpy of solution in the bulk, in 14 cases (H), rev-vdW-DF2 was off by a mean 0.11 eV (24% of their mean size), and by 21% in the changes between them, which met our mark. The first figure is 42% in RPBE, 52% in BEEF-vdW and 23% in r²SCAN+rVV10. For the face's state against the deepest, beside the enthalpy of segregation, in 15 cases (C, S, Si and H), rev-vdW-DF2 was off by a mean 0.29 eV (23% of their mean size), and by 56% in the changes between them, which missed our mark. The first figure is 25% in RPBE, 25% in BEEF-vdW and 30% in r²SCAN+rVV10. Those on a lattice site were off by 0.70 eV (50%) and 0.75 eV (79%), against measurements that we had marked beforehand as weak. For the barriers against measured ones, most of which are of diffusion in the bulk and were set beside the inner hop's, in 15 cases (C, H, N and O), rev-vdW-DF2 was off by a mean 0.24 eV (18% of their mean size), and by 34% in the changes between them, which missed our mark. The first figure is 17% in RPBE, 19% in BEEF-vdW and 19% in r²SCAN+rVV10."], "members": [{"member": "1.8 on each nm²", "rev-vdW-DF2": 5.27, "RPBE": 5.4, "BEEF-vdW": 5.36, "r²SCAN+rVV10": 5.43}, {"member": "5.3 on each nm²", "rev-vdW-DF2": 5.14, "RPBE": 5.27, "BEEF-vdW": 5.24, "r²SCAN+rVV10": 5.27}, {"member": "10.7 on each nm²", "rev-vdW-DF2": 4.63, "RPBE": 4.55, "BEEF-vdW": 4.63, "r²SCAN+rVV10": 4.95}], "agreement": {"margin": 0.05, "all methods": {"on_each_member's_sign": {"agree": 3, "disagree": 0}, "on_each_pair's_order": {"agree": 3, "disagree": 0}}, "RPBE against rev-vdW-DF2": {"on_each_member's_sign": {"agree": 3, "disagree": 0}, "on_each_pair's_order": {"agree": 3, "disagree": 0}, "mean_difference": 0.06, "mean_absolute_difference_as_percent_of_the_mean_size": 2.3, "mean_absolute_difference_in_changes_between_members_as_percent_of_their_mean_size": 32.8}, "BEEF-vdW against rev-vdW-DF2": {"on_each_member's_sign": {"agree": 3, "disagree": 0}, "on_each_pair's_order": {"agree": 3, "disagree": 0}, "mean_difference": 0.0633, "mean_absolute_difference_as_percent_of_the_mean_size": 1.3, "mean_absolute_difference_in_changes_between_members_as_percent_of_their_mean_size": 15.6}, "r²SCAN+rVV10 against rev-vdW-DF2": {"on_each_member's_sign": {"agree": 3, "disagree": 0}, "on_each_pair's_order": {"agree": 3, "disagree": 0}, "mean_difference": 0.203, "mean_absolute_difference_as_percent_of_the_mean_size": 4.1, "mean_absolute_difference_in_changes_between_members_as_percent_of_their_mean_size": 29.7}}}, {"quantity": "the barrier from the face to the deep state, in eV", "methods_and_checks": ["Plane-wave PAW DFT in VASP 6.6.1, with its usual datasets at 450 eV. rev-vdW-DF2 made the structures, from the proposals of the learned potential PET-MAD. RPBE, BEEF-vdW and r²SCAN+rVV10 are single points on those, with all lengths scaled to each one's own lattice. The face is an ideal one, in a small cell with no other defect, and energies are electronic unless they say otherwise. The shallow zone is the first 2 to 3 Å under the face, and the deep one the next as many. The values are for one atom going under, while any others stay on the face. Our check against measurements, mostly quoted ones, had only lone atoms in pure metals, with no halogen and only two on a lattice site. It added the interstitials' zero-point energies. For the deepest H's energy against the enthalpy of solution in the bulk, in 14 cases (H), rev-vdW-DF2 was off by a mean 0.11 eV (24% of their mean size), and by 21% in the changes between them, which met our mark. The first figure is 42% in RPBE, 52% in BEEF-vdW and 23% in r²SCAN+rVV10. For the face's state against the deepest, beside the enthalpy of segregation, in 15 cases (C, S, Si and H), rev-vdW-DF2 was off by a mean 0.29 eV (23% of their mean size), and by 56% in the changes between them, which missed our mark. The first figure is 25% in RPBE, 25% in BEEF-vdW and 30% in r²SCAN+rVV10. Those on a lattice site were off by 0.70 eV (50%) and 0.75 eV (79%), against measurements that we had marked beforehand as weak. For the barriers against measured ones, most of which are of diffusion in the bulk and were set beside the inner hop's, in 15 cases (C, H, N and O), rev-vdW-DF2 was off by a mean 0.24 eV (18% of their mean size), and by 34% in the changes between them, which missed our mark. The first figure is 17% in RPBE, 19% in BEEF-vdW and 19% in r²SCAN+rVV10."], "members": [{"member": "1.8 on each nm²", "rev-vdW-DF2": 6.11, "RPBE": 6.24, "BEEF-vdW": 6.18, "r²SCAN+rVV10": 6.35}, {"member": "5.3 on each nm²", "rev-vdW-DF2": 5.85, "RPBE": 5.93, "BEEF-vdW": 5.89, "r²SCAN+rVV10": 6.03}], "agreement": {"margin": 0.05, "all methods": {"on_each_member's_sign": {"agree": 2, "disagree": 0}, "on_each_pair's_order": {"agree": 1, "disagree": 0}}, "RPBE against rev-vdW-DF2": {"on_each_member's_sign": {"agree": 2, "disagree": 0}, "on_each_pair's_order": {"agree": 1, "disagree": 0}, "mean_difference": 0.105, "mean_absolute_difference_as_percent_of_the_mean_size": 1.8, "mean_absolute_difference_in_changes_between_members_as_percent_of_their_mean_size": 19.2}, "BEEF-vdW against rev-vdW-DF2": {"on_each_member's_sign": {"agree": 2, "disagree": 0}, "on_each_pair's_order": {"agree": 1, "disagree": 0}, "mean_difference": 0.055, "mean_absolute_difference_as_percent_of_the_mean_size": 0.9, "mean_absolute_difference_in_changes_between_members_as_percent_of_their_mean_size": 11.5}, "r²SCAN+rVV10 against rev-vdW-DF2": {"on_each_member's_sign": {"agree": 2, "disagree": 0}, "on_each_pair's_order": {"agree": 1, "disagree": 0}, "mean_difference": 0.21, "mean_absolute_difference_as_percent_of_the_mean_size": 3.5, "mean_absolute_difference_in_changes_between_members_as_percent_of_their_mean_size": 23.1}}}]}